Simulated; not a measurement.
{"formula": "Re3As7", "space_group": "Im-3m", "property": "dilute substitutional solute", "of": {"solute": "Si"}, "method": {"name": "r²SCAN supercell, relaxed in a fixed cell and corrected for its strain", "program": "dft", "known_error": "In pure non-magnetic metals, plain r²SCAN missed 22 measured heats of solution by 0.13 eV on average and up to 0.5, 32 changes of volume by 0.6 Å³ and up to 3.8, with transition metals' the worst, and 18 bindings with a vacancy by 0.07 eV and up to 0.2, and all three heats at saturation were 0.3 to 0.7 eV too high; no compound was checked."}, "notes": ["One atom of Si took the place of one of As or Re in a supercell of 80 atoms that repeats every 12.4 Å, and the atoms were relaxed in the fixed cell. Each of three unlike sites was calculated.", "An element's sites are numbered in the order in which the structure lists them.", "The values leave out spin–orbit coupling."], "structure": {"cell": {"a": 8.794}, "sites": [["Re", "12e", 0.3407, 0, 0], ["As", "12d", 0.25, 0, 0.5], ["As", "16f", 0.1659, 0.1659, 0.1659]], "relaxed_in": "r²SCAN", "starting_structure": "a measured one from the Crystallography Open Database"}, "values": {"replaces": "As", "site": ["As", "16f", 0.1659, 0.1659, 0.1659], "heat_of_solution_from_its_element_eV": -0.92, "chemical_potential_of_the_replaced_atom_for_that_heat_from_its_element_eV": 0.0, "heat_of_solution_at_saturation_eV": -0.25, "change_of_volume_Å3_per_solute_atom": -4.2}, "ground_state": {"method": "r²SCAN", "program": "dft", "energy_above_hull_meV_per_atom": 29, "magnetic_order": "none"}, "notes_on_the_results": {"notes": ["Its heat of solution on As2 is −0.92 eV, counted from Si (space group Fd-3m), so dissolving it gives off heat. By these energies the host lies above a mixture of other phases, and so can't grow in equilibrium. The conditions that those would set stand in for its growth, with a chemical potential, counted from the element at 0 K, of 0.00 eV for As. The heat would be −0.53 eV on As1 and 1.01 eV on Re. At saturation the heat on As2 is −0.25 eV, with chemical potentials, counted from the elements at 0 K, of −0.67 eV for Si and 0.00 eV for As, in equilibrium with elemental As, solid Re₆As₁₃ (structure by analogy) and solid Re₃SiAs₆ from our own calculations. That heat depends on how stable solid Re₆As₁₃ and solid Re₃SiAs₆ really are, for which only a predicted structure was used. With little or no cost even then, it may dissolve far beyond the dilute limit, or form a compound that isn't listed. The host lies 29 meV per atom above its competing phases of other formulas, and is taken as level with them for the chemical potentials, which is a convention: setting them by the host and some of those phases could move a heat by many times that much.", "With the Si on As2, relaxing moves the nearest atoms: 4 As by 0.07 Å inwards on average; 3 Re by under 0.01 Å. The Si ends 0.07 Å off the site, and as nearest neighbours has 4 As at 2.51 to 2.83 Å and 3 Re at 2.55 Å. By the cell's stress and the host's bulk modulus, each atom of Si would shrink the crystal by 4.2 Å³, or 24% of a mean atom's volume. This state has no moments, and no run started with one on the solute.", "On As1 the Si would change the volume by −4.2 Å³, and has 4 Re at 2.60 Å and 4 As at 3.08 Å. On Re it would change the volume by +1.3 Å³, and has 8 As at 2.44 to 2.74 Å and 1 Re at 3.26 Å.", "No site between the atoms was calculated. Each cell was relaxed again after the Si had been pushed 0.3 Å off its place, so that no symmetry could hold it. That gained no more than 0.02 eV. A lower form may still have been missed. Zero-point motion and the entropy of vibrations are left out."]}, "run_times": {"this_property": ["Choice of a supercell: 2 s on 16 vCPUs (AMD EPYC).", "r²SCAN single point, 9 runs: from 11 s (20 atoms, 500 k-points) to 3.9 min (80 atoms, 5×5×5 k-mesh) on 16 vCPUs (Intel Xeon), summing to 13 min.", "r²SCAN relaxation in a fixed cell, 9 runs (80 atoms, 16 k-points): from 43 s (4 steps) to 4.2 min (6 steps) on 16 vCPUs (Intel Xeon), summing to 18 min.", "Together these used 8.2 vCPU-hours.", "Its runs, timed or not, include those on the perfect crystal, but not any shared ones behind its elements' energies and its competing phases."]}}